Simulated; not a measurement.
{"formula": "Li4CoCr3O8", "space_group": "P2/m", "property": "orbital make-up of the electronic states", "method": {"name": "r²SCAN+U (U = 2.3 eV on Co and 1 eV on Cr), with Löwdin's projections of the states", "program": "our DFT code", "known_error": "In our tests on eleven compounds of Cr to Ni, VASP's U, which acts on other orbitals than our DFT code's, gave the d states 1 to 9 points more of the valence edge, in one made the lowest empty state another band's, and moved the d states' centre up by up to 0.4 eV and the anion's p down by up to 0.6 in the five where those were compared, while another choice of orbitals often changes a share by 10 to 60% of itself."}, "notes": ["Our DFT code projects the states on free atoms' orbitals, made orthogonal by Löwdin's method, and our own script averages over energy, so counts and shares are approximate.", "A shell's centre is the mean energy of the middle 80% of its filled states, over all its element's atoms, and its marks are the means around their 10% and 90% points. Its count includes its share of the bonds, so a formally empty shell has one too.", "What a shell has below the lowest energy that is counted, as in the 2s bands of N, O and F, is left out, so its count can be short.", "Energies are from the valence-band top, and states are counted down to −12 eV. A shell may have gaps between its marks, so its centre is a mean and needn't be a level. Weight in a distant band can pull a mark far out, and the centre too.", "The U lowers the filled states of the shell that it acts on and raises the empty ones, so these figures depend on its size.", "The shares of the highest filled and the lowest empty state are means over any states that are degenerate with them. Those within 0.3 eV can differ, since a flatter band nearby can outweigh that state.", "The rest of the states lies in shells that aren't named, such as most elements' outer s, or in no orbital, as between the atoms. Most metals' empty p shells aren't projected on, so their neighbours' counts and shares take in part of that weight.", "The remaining notes are on the crystal's structure and ground state.", "In our tests on oxides, the gap in r²SCAN with a U missed measured ones by 0.5 eV on average, and was about as often too wide as too narrow.", "r²SCAN+U can choose the wrong magnetic order, or give one to a crystal that really has none."], "values": {"filled_shells": {"Co 3d": {"electrons_per_atom": 7.2, "centre_eV": -2.64, "lower_mark_eV": -5.5, "upper_mark_eV": -1.1}, "Cr 3d": {"electrons_per_atom": 4.1, "centre_eV": -2.26, "lower_mark_eV": -5.5, "upper_mark_eV": -0.2}, "O 2p": {"electrons_per_atom": 5.1, "centre_eV": -3.61, "lower_mark_eV": -5.6, "upper_mark_eV": -1.3}}, "shares_within_0.3_eV_of_the_valence_band_top_percent": {"Cr 3d": 61, "O 2p": 32, "Co 3d": 3, "the rest": 3}, "shares_within_0.3_eV_of_the_conduction_band_bottom_percent": {"Co 3d": 65, "O 2p": 25, "Cr 3d": 4, "the rest": 5}, "shares_of_the_highest_filled_state_percent": {"Cr 3d": 61, "O 2p": 34, "Co 3d": 2, "the rest": 3}, "shares_of_the_lowest_empty_state_percent": {"Co 3d": 66, "O 2p": 21, "Cr 3d": 5, "the rest": 8}}, "structure": {"cell": {"a": 4.97, "b": 5.761, "c": 5.049, "beta": 109.12}, "sites": [["Li", "1a", 0, 0, 0], ["Li", "1b", 0, 0.5, 0], ["Li", "2j", 0.5, 0.2443, 0], ["Co", "1g", 0.5, 0, 0.5], ["Cr", "1h", 0.5, 0.5, 0.5], ["Cr", "2k", 0, 0.247, 0.5], ["O", "2m", 0.2499, 0, 0.7246], ["O", "2n", 0.2393, 0.5, 0.729], ["O", "4o", 0.2626, 0.2437, 0.2757]], "relaxed_in": "r²SCAN+U (U = 2.3 eV on Co and 1 eV on Cr)", "starting_structure": "a calculated one from the Materials Project"}, "ground_state": {"method": "r²SCAN+U", "program": "our DFT code", "energy_above_hull_meV_per_atom": 5, "magnetic_order": "antiferromagnetic"}, "run_times": {"this_property": ["Our DFT code, r²SCAN+U single point with density of states (32 atoms, 96 k-points, 768-point k-mesh for the density of states, spin-polarised): 2.6 min on 16 vCPUs (Intel Xeon)."]}}